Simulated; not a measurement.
{"formula": "C7H9Cl2GaN", "space_group": "C2/m", "property": "band gap", "method": {"name": "HSE06, without phonons or spin–orbit coupling, but for the values that name the coupling", "program": "dft", "known_error": "In our tests on crystals of molecules or rare-gas atoms, HSE06's gap was 2 to 4.6 eV narrower than our G₀W₀'s and 3.8 narrower than one measured band gap, though 0.3 above one edge of absorption."}, "notes": ["HSE06's band edges were sought on its k-mesh, at points where the ground state's bands lie at or near their edges, and where its own levels pointed to a narrower gap. So a place that symmetry doesn't fix is usually taken from those bands, and is only rough.", "Coordinates of k are in the reciprocal axes of the conventional cell."], "structure": {"cell": {"a": 17.2, "b": 7.188, "c": 8.505, "beta": 116.68}, "sites": [["N", "4i", 0.1328, 0, 0.412], ["H", "4i", 0.098, 0, 0.1452], ["H", "4i", 0.1764, 0, 0.6816], ["H", "4i", 0.1969, 0, 0.023], ["H", "4i", 0.3245, 0, 0.8941], ["H", "4i", 0.3715, 0, 0.4982], ["H", "8j", 0.105, 0.3788, 0.1705], ["H", "8j", 0.2042, 0.3785, 0.8512], ["Ga", "4i", 0.0075, 0, 0.3669], ["C", "4i", 0.1523, 0, 0.276], ["C", "4i", 0.1965, 0, 0.5774], ["C", "4i", 0.2378, 0, 0.3007], ["C", "4i", 0.2569, 0, 0.1457], ["C", "4i", 0.284, 0, 0.6158], ["C", "4i", 0.3037, 0, 0.4735], ["C", "4i", 0.3527, 0, 0.8021], ["Cl", "8j", 0.043, 0.2447, 0.8056]], "relaxed_in": "r²SCAN+rVV10", "starting_structure": "a measured one from the Crystallography Open Database"}, "values": {"band_gap_eV": 4.19, "gap_type": "direct", "valence_top_at": "near k = (0, 0.5, 0.5)", "conduction_bottom_at": "near k = (0, 0.5, 0.5)", "least_direct_gap_eV": 4.19, "band_gap_with_spin_orbit_eV": 4.19}, "ground_state": {"method": "r²SCAN+rVV10", "program": "dft", "energy_above_hull_meV_per_atom": 115, "band_gap_eV": 3.36, "magnetic_order": "none"}, "notes_on_the_results": {"notes": ["The valence bands are as high at the zone-boundary point k = (0.5, 0.5, −0.5), to within 0.01 eV.", "Spin–orbit coupling doesn't change the gap in r²SCAN on this structure, and so is taken not to change HSE06's."]}, "run_times": {"this_property": ["HSE06 single point with band energies (40 atoms, 16 k-points, bands at 5 k-points): 31 s on 16 vCPUs (AMD EPYC).", "r²SCAN single point (40 atoms, 24 k-points): 10 s on 4 vCPUs (AMD EPYC).", "r²SCAN single point (40 atoms, 96 k-points): 12 s on 16 vCPUs (AMD EPYC).", "r²SCAN single point with band energies, 3 runs (40 atoms, 24 k-points): from 9 s (bands at 15 k-points) to 14 s (bands at 66 k-points) on 16 vCPUs, summing to 36 s.", "r²SCAN+SOC single point with band energies (40 atoms, 24 k-points, with a search for the band edges over many further k-points): 18 s on 16 vCPUs (AMD EPYC).", "Together these used 27 vCPU-minutes.", "Of these, the runs added for a study of the band edges with spin–orbit coupling (methods run: r²SCAN, r²SCAN+SOC) used 18 vCPU-minutes.", "A calculation may also rest on runs that weren't added for it."]}}